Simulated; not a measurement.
{"material": "A free film of antipolar orthorhombic (Pbca) HfO2 with (100) faces, 6 layers of cations thick, at its crystal's own lattice, with 2 × (HCl taken up) on each face of the cell", "series": ["A free film of antipolar orthorhombic (Pbca) HfO2 with (100) faces, 6 layers of cations thick, at its crystal's own lattice, with both faces ended alike. What changes is the ending.", "A free film of HfO2 with faces that come from the fluorite cube's {100}, 6 layers of cations thick, at its crystal's own lattice, with 2 × (HCl taken up) on each face of the cell. What changes is the phase and its face.", "A free film of antipolar orthorhombic (Pbca) HfO2 with (100) faces, 6 layers of cations thick, at its crystal's own lattice, with n × (HCl taken up) on each face of the cell. What changes is the number n.", "A free film of a compound in the phase antipolar orthorhombic (Pbca) with (100) faces, 6 layers of cations thick, at its crystal's own lattice, with 2 × (HCl taken up) on each face of the cell. What changes is the compound."], "method": "Plane-wave PAW DFT in VASP 6.6.1, with static nuclei and a 600 eV cutoff, on a neutral periodic film of Hf12O24Cl4H4 with 14 Å of vacuum and a dipole correction. It was cut from the crystal's r²SCAN+rVV10 structure (indexed on a cell of 9.976, 5.215 and 5.042 Å at 90.0°, 90.0° and 90.0°), with a face of 5.042 × 5.215 Å at 90.0°. Energies are on a 2×2 k-mesh that is shifted off Γ. Levels are on a 2×2 one with Γ, which can miss a band's edge, and so are HSE06's energies, as differences from r²SCAN+rVV10's. One-shot HSE06 is HSE06's energy and levels on r²SCAN+rVV10's orbitals, without self-consistency. There is no vibrational energy, substrate or electrode. The learned potential PET-MAD, with an electrostatic term of ours, relaxed 660 arrangements of a face on 2 cuts of the crystal, with the inside held, and then 28 whole films. With its steps, r²SCAN+rVV10 relaxed 1 structure. No larger cell was searched, and no other phase unless the film fell into it. Every atom was free, with no symmetry. The other functionals' values are single points on that structure and on its crystal's. By our own marks, a film keeps its phase if at most a twentieth of its middle layers' bonds break, as few are new, and as vectors they lie within 0.35 Å of the crystal's on average. A bond that moves by over 1.2 Å counts as broken.", "known_errors": ["We have no measured energy for this sort of ending.", "The crystals' ionisation energies in HSE06, one-shot or self-consistent, against 9 from photoemission on oxides and GaN: 7% off on average (our mark is 10%), and 3 are too large in size; the changes between them are 71% off (mark 50%), and 24 of 27 go the right way. This missed our marks.", "A search with twice the effort, from another seed, found a lower form, by over 0.02 J/m², in 3 of 34 films with an ending or moved ions that keep their phase. The largest gain was 0.09 J/m², or 8% of their mean surface energy.", "The records give the forms so found, but a film with no such start may have missed as much.", "With hydrogen on the faces, the levels depend on which of several nearly tied arrangements is lowest. In 33 of our first 94 watered films with several forms, those within 0.1 eV of each other differed by over 0.5 eV in the vacuum's step, and by up to 1.9 eV, or 30% of an ionisation energy.", "In PBEsol, Quantum ESPRESSO's energies for each area differ from VASP's by 1.1% on average, in 82 of our bare films.", "On average over the 348 of our bare HfO2 films that had both, one-shot HSE06 differs from self-consistent HSE06 by 0.3% in the energy for each area, +0.05 eV (+0.6%) in the ionisation energy and +0.13 eV (+2.5%) in the gap.", "Another code, our DFT code, with its own PAW files, puts the polar, antipolar and tetragonal crystals' r²SCAN+rVV10 energies over the monoclinic's within 2.1 meV per cation of VASP's, and within 3.5%."], "doubts": ["Some of these results are doubtful; see the notes after them."], "thickness_at_the_crystal's_density_nm": 1.5, "r²SCAN+rVV10_phase": "Of the 40 bonds that its middle has as cut, it has broken 0, and it has made 0 new. As vectors they lie 0.00 Å from the crystal's. The coordination there is 6.9. So it keeps its phase.", "energies": {"about": "The film's energy over that of its crystal and the gases, for the area of its two faces, so it's their mean. The cell takes up 4 HCl, as free molecules at 0 K.", "surface_energy_J_per_m2": {"r²SCAN+rVV10": -0.193, "r²SCAN": -0.172, "PBEsol": -0.223, "LDA": -0.502, "one-shot HSE06": -0.099, "HSE06": -0.105}, "the_compound's_usual_phase": "monoclinic (P2₁/c)", "the_film's_energy_over_that_phase's_crystal_and_the_gases_meV_per_cation": {"r²SCAN+rVV10": -28.9, "r²SCAN": -2.9, "PBEsol": -18.8, "LDA": -108.3, "one-shot HSE06": 29.9, "HSE06": 29.1}, "its_own_crystal's_part_of_that_meV_per_cation": {"r²SCAN+rVV10": 24.0, "r²SCAN": 44.1, "PBEsol": 42.3, "LDA": 28.9, "one-shot HSE06": 56.9, "HSE06": 57.8}, "coverage": "7.61 × (HCl taken up) per nm²", "energy_of_the_change_from_the_bare_film_eV": {"for": "each (HCl taken up)", "r²SCAN+rVV10": -2.104, "r²SCAN": -1.874, "PBEsol": -1.782, "LDA": -2.191, "one-shot HSE06": -1.688, "HSE06": -1.687, "methods_agree_on_the_sign": "yes"}}, "r²SCAN+rVV10_stress": {"about": "The film's stress beyond its crystal's, as the mean of its two faces. It's positive where a face would shrink, and x is along the cell's first axis.", "surface_stress_N_per_m": {"xx": -2.15, "yy": -2.8, "xy": 0.01}}, "levels_eV": {"the_top's_vacuum_over_the_bottom's": {"r²SCAN+rVV10": 0.0, "r²SCAN": 0.0, "PBEsol": 0.0, "LDA": 0.0, "HSE06": 0.0}, "about_the_edges": "Against the vacuum beside each face. The film's own edges are its last filled and first empty levels, wherever in the film they lie. The crystal's edges are those of the bulk, placed by the mean potential at the middle layers' cations, so they leave out surface states and confinement.", "the_film's_own_edges": {"r²SCAN+rVV10": {"top": {"ionisation_energy": 8.03, "electron_affinity": 3.87}, "bottom": {"ionisation_energy": 8.02, "electron_affinity": 3.86}, "gap": 4.16}, "one-shot HSE06": {"top": {"ionisation_energy": 8.66, "electron_affinity": 3.37}, "bottom": {"ionisation_energy": 8.65, "electron_affinity": 3.37}, "gap": 5.29}, "HSE06": {"top": {"ionisation_energy": 8.61, "electron_affinity": 3.49}, "bottom": {"ionisation_energy": 8.61, "electron_affinity": 3.49}, "gap": 5.12}}, "the_crystal's_edges": {"r²SCAN+rVV10": {"top": {"ionisation_energy": 8.88, "electron_affinity": 3.96}, "bottom": {"ionisation_energy": 8.87, "electron_affinity": 3.95}, "gap": 4.92}, "one-shot HSE06": {"top": {"ionisation_energy": 9.64, "electron_affinity": 3.46}, "bottom": {"ionisation_energy": 9.63, "electron_affinity": 3.45}, "gap": 6.18}, "HSE06": {"top": {"ionisation_energy": 9.67, "electron_affinity": 3.58}, "bottom": {"ionisation_energy": 9.66, "electron_affinity": 3.58}, "gap": 6.09}}, "change_in_the_crystal's_ionisation_energy_from_the_bare_film_as_the_faces'_mean": {"r²SCAN+rVV10": 0.9, "one-shot HSE06": 0.9, "HSE06": 0.94, "methods_agree_on_the_sign": "yes"}}, "r²SCAN+rVV10_structure": {"about": "Coordinations are Hoppe's effective ones, with their weighted bond lengths. An anion's charge is Bader's, with its hydrogens'. A face's anions are those down to 1.2 Å under its outer layer of cations.", "space_group_within_0.05_A": "P2_1/c", "its_cut_leaves_two_like_faces": true, "the_crystal": {"coordination": 6.9, "bond_A": 2.132, "bader_charge_e": 2.66, "anions": ["8 O on 3 cations at 2.10 Å, -1.32 e", "8 O on 4 cations at 2.17 Å, -1.34 e"]}, "layers_of_cations_from_the_top": {"coordination": [6.7, 6.9, 6.9, 6.9, 6.9, 6.7], "bond_A": [2.204, 2.13, 2.132, 2.132, 2.13, 2.204], "bader_charge_e": [2.62, 2.66, 2.66, 2.66, 2.66, 2.62]}, "spacings_between_them_A": [2.287, 2.685, 2.299, 2.685, 2.287], "their_changes_from_the_crystal's_percent": [-0.6, -0.1, 0.0, -0.1, -0.6], "each_face's_anions_and_any_foreign_ones_inside": {"top": ["2 Cl on 1 cation at 2.39 Å, -0.64 e", "2 O on 4 cations at 2.16 Å, -1.33 e", "2 OH on 2 cations at 2.14 Å, -0.67 e"], "bottom": ["2 Cl on 1 cation at 2.39 Å, -0.64 e", "2 O on 4 cations at 2.16 Å, -1.33 e", "2 OH on 2 cations at 2.14 Å, -0.67 e"]}, "cell_A": [[5.042, 0.0, 0.0], [0.0, 5.215, 0.0], [0.0, 0.0, 30.8]], "fractional_positions": {"Cl": "0.1698 0.5636 0.7733; 0.6698 0.9383 0.7733; 0.3315 0.0637 0.2267; 0.8314 0.4384 0.2267", "H": "0.1936 0.0567 0.7527; 0.6936 0.4454 0.7527; 0.8080 0.9454 0.2473; 0.3080 0.5568 0.2473", "O": "0.1563 0.0994 0.7227; 0.6563 0.4026 0.7227; 0.9975 0.7339 0.6693; 0.4975 0.7682 0.6693; 0.0002 0.2575 0.6541; 0.5002 0.2447 0.6541; 0.8700 0.8765 0.5942; 0.3701 0.6257 0.5942; 0.3712 0.1256 0.5677; 0.8712 0.3766 0.5677; 0.0031 0.7627 0.5076; 0.5031 0.7395 0.5076; 0.4985 0.2627 0.4924; 0.9984 0.2395 0.4924; 0.1305 0.6256 0.4323; 0.6304 0.8766 0.4323; 0.6315 0.3765 0.4059; 0.1316 0.1257 0.4059; 0.0013 0.7447 0.3459; 0.5013 0.7574 0.3459; 0.0040 0.2682 0.3307; 0.5040 0.2339 0.3307; 0.8452 0.9026 0.2773; 0.3452 0.5995 0.2773", "Hf": "0.2581 0.4682 0.6988; 0.7581 0.0338 0.6987; 0.7445 0.5348 0.6245; 0.2445 0.9673 0.6245; 0.7455 0.0359 0.5373; 0.2455 0.4663 0.5373; 0.2561 0.9663 0.4627; 0.7561 0.5360 0.4627; 0.2571 0.4673 0.3755; 0.7571 0.0349 0.3755; 0.2434 0.9682 0.3013; 0.7434 0.5338 0.3013"}}, "notes_on_the_results": {"doubts": ["The bare film that its change counts from is only metastable, 0.37 J/m² over one that has left the phase, in r²SCAN+rVV10."]}, "run_times": ["a crystal's r²SCAN+rVV10 relaxation in VASP, with steps from PET-MAD, 2 runs (12 to 24 atoms): 473 to 482 s each on 16 vCPUs (AMD EPYC).", "a search of the faces with the learned potential PET-MAD, 7 runs (36 to 44 atoms): 129 to 278 s each on 16 vCPUs (AMD EPYC, Intel Xeon).", "a film's r²SCAN+rVV10 relaxation in VASP, with steps from PET-MAD, 8 runs (36 to 44 atoms): 342 to 1,116 s each on 16 vCPUs (AMD EPYC).", "relaxations with the learned potential PET-MAD, 9 runs (36 to 44 atoms): 16 to 121 s each on 8 vCPUs (AMD EPYC).", "a film's single points in VASP, in r²SCAN+rVV10, r²SCAN, PBEsol and the LDA, with Bader's charges by critic2, 2 runs (36 to 44 atoms): 494 to 816 s each on 16 vCPUs (AMD EPYC).", "a film's one-shot HSE06 single point in VASP, after one in r²SCAN+rVV10, 2 runs (36 to 44 atoms): 306 to 498 s each on 16 vCPUs (AMD EPYC).", "a film's HSE06 single point in VASP, after one in r²SCAN+rVV10, 2 runs (36 to 44 atoms): 1,150 to 3,068 s each on 32 vCPUs (Intel Xeon).", "a crystal's single points in VASP, in r²SCAN+rVV10, r²SCAN, PBEsol and the LDA, with Bader's charges by critic2 (24 atoms): 301 s on 8 vCPUs (AMD EPYC).", "a crystal's one-shot HSE06 single point in VASP, after one in r²SCAN+rVV10, 2 runs (24 atoms): 127 to 238 s each on 16 vCPUs (AMD EPYC, Intel Xeon).", "a crystal's HSE06 single point in VASP, after one in r²SCAN+rVV10, 3 runs (12 to 24 atoms): 583 to 3,796 s each on 32 vCPUs (AMD EPYC).", "a crystal's single points in VASP, in r²SCAN+rVV10, r²SCAN, PBEsol and the LDA, with Bader's charges by critic2, 2 runs (12 to 24 atoms): 176 to 325 s each on 16 vCPUs (AMD EPYC).", "a crystal's one-shot HSE06 single point in VASP, after one in r²SCAN+rVV10 (12 atoms): 135 s on 8 vCPUs (AMD EPYC).", "a molecule's r²SCAN+rVV10 relaxation in VASP, and its single points in the other functionals (2 atoms): 239 s on 16 vCPUs (AMD EPYC)."]}